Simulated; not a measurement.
{"formula": "Pd5Cu2Si", "space_group": "Pbam", "property": "Bader charges", "method": {"name": "r²SCAN, with Bader's analysis of the density", "program": "our DFT code", "known_error": "In our tests on over 100 crystals, our DFT code's and VASP's mean charges of an element differed by 0.01 e in the median, and by about 0.3 e at most, in perchlorates, where our DFT code's match a calculation with all the electrons."}, "notes": ["Sites are numbered by element in the order of the structure's list, and are given only where an element's atoms differ by 0.05 e or more.", "A Bader charge is not an oxidation state: in a salt it's usually smaller, and in an alloy it also counts how the atoms share the space.", "Our own script averages the atoms' charges, and gives any maximum of the density on a bond between two like atoms of a non-metal or metalloid to those atoms.", "Electrons between the atoms, as in an electride, count as an atom's unless the density has a maximum there."], "structure": {"cell": {"a": 5.284, "b": 10.125, "c": 4.093}, "sites": [["Pd", "2a", 0, 0, 0], ["Pd", "4g", 0.1066, 0.2719, 0], ["Pd", "4h", 0.1705, 0.6049, 0.5], ["Cu", "4h", 0.1545, 0.8617, 0.5], ["Si", "2c", 0, 0.5, 0]], "relaxed_in": "r²SCAN", "starting_structure": "a calculated one from the Alexandria database"}, "values": {"mean_charges_e": {"Pd": -0.31, "Cu": 0.28, "Si": 0.99}, "charges_of_unlike_sites_e": {"Pd1": -0.26, "Pd2": -0.31, "Pd3": -0.33}, "mean_basin_volumes_Å3": {"Pd": 15.5, "Cu": 10.9, "Si": 10.0}}, "ground_state": {"method": "r²SCAN", "program": "our DFT code", "energy_above_hull_meV_per_atom": 6, "magnetic_order": "none"}, "run_times": {"this_property": ["Our DFT code, r²SCAN single point with Bader charges (16 atoms, 400 k-points): 26 s on 16 vCPUs (AMD EPYC)."]}}